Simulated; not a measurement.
{"formula": "NH4BAsO4F", "space_group": "Cc", "property": "Seebeck coefficient against doping and temperature", "of": {"carriers": "electrons"}, "method": {"name": "Boltzmann equation at a constant relaxation time, on r²SCAN's bands with spin–orbit coupling and without rVV10", "program": "The DFT code and BoltzTraP2 26.3.1", "known_error": "In our only tests with gaps over 1 eV in r²SCAN, on three oxides and TiCoSb, whose gaps reach 2.2 eV, it fell short of all 14 measured coefficients, typically by a third. Our checks add no k-points between the lines that a note describes, so a value can occasionally be off by several times what they show, above all where many bands cross near an edge, as in a supercell."}, "notes": ["Each mass is that of one parabolic band with as many electrons and the same conductivity or Seebeck coefficient.", "The values without an axis are for grains of all orientations side by side. In so low a symmetry the axes are the conductivity's principal ones, which are found anew at each doping and temperature.", "While one sign of carrier conducts, the coefficient depends on how the relaxation time changes with energy, and not on its length. The second set of values has scattering in proportion to the density of states, which in doped crystals missed measurements by more, nearly always falling short, and sometimes had the wrong sign.", "The highest power factor is sought among the dopings of 10¹⁷ to 10²¹ per cm³ that give the coefficient the carriers' own sign, and leave the Fermi level within 0.5 eV of the gap.", "Doping only moves the Fermi level in the static crystal's bands, which is crude at 10²¹ per cm³. Phonon drag and polarons are left out, and whether the crystal can be so doped or so heated isn't calculated.", "The remaining notes are on the crystal's structure and ground state.", "The gap in r²SCAN+rVV10 is typically 20 to 30% too narrow, by our tests."], "structure": {"cell": {"a": 4.404, "b": 8.079, "c": 12.468, "beta": 90.15}, "sites": [["N", "4a", 0, 0.1487, 0], ["H", "4a", 0.0365, 0.1545, 0.0807], ["H", "4a", 0.1773, 0.0856, -0.0357], ["H", "4a", 0.302, 0.4137, 0.4836], ["H", "4a", 0.487, 0.2334, 0.468], ["B", "4a", 0.1101, 0.16, 0.6948], ["As", "4a", 0.103, 0.4826, 0.7777], ["O", "4a", 0.2764, 0.3104, 0.7271], ["O", "4a", 0.3341, 0.0264, 0.6831], ["O", "4a", 0.3821, 0.3714, 0.2774], ["O", "4a", 0.4837, 0.0305, 0.4025], ["F", "4a", 0.4752, 0.3223, 0.0936]], "relaxed_in": "r²SCAN+rVV10", "starting_structure": "a measured one from the Crystallography Open Database"}, "values": {"net_doping_per_cm3": [1e+18, 1e+19, 1e+20, 1e+21], "seebeck_coefficient_microvolt_per_K": {"300 K": [-437, -244, -87, -21], "600 K": [-529, -332, -152, -41], "900 K": [-583, -385, -197, -60]}, "seebeck_coefficient_with_scattering_by_density_of_states_microvolt_per_K": {"300 K": [-391, -200, -56, -3], "600 K": [-478, -282, -107, -5], "900 K": [-528, -331, -145, -12]}, "seebeck_coefficient_by_axis_microvolt_per_K": {"best conducting": {"300 K": [-438, -245, -88, -23], "600 K": [-530, -334, -153, -46], "900 K": [-586, -388, -200, -69]}, "second": {"300 K": [-437, -244, -87, -21], "600 K": [-528, -331, -150, -42], "900 K": [-581, -383, -195, -62]}, "third": {"300 K": [-437, -244, -87, null], "600 K": [-528, -332, -151, null], "900 K": [-581, -384, -195, null]}}, "conductivity_over_relaxation_time_1e18_per_ohm_m_s": {"300 K": [0.042, 0.42, 4.0, 29], "600 K": [0.04, 0.4, 3.8, 28], "900 K": [0.038, 0.38, 3.6, 27]}, "conductivity_over_relaxation_time_by_axis_1e18_per_ohm_m_s": {"best conducting": {"300 K": [0.046, 0.46, 4.4, 34], "600 K": [0.044, 0.44, 4.2, 33], "900 K": [0.042, 0.42, 4.0, 32]}, "second": {"300 K": [0.041, 0.41, 3.9, 28], "600 K": [0.039, 0.39, 3.7, 27], "900 K": [0.036, 0.36, 3.5, 26]}, "third": {"300 K": [0.04, 0.4, 3.8, null], "600 K": [0.038, 0.38, 3.6, null], "900 K": [0.035, 0.35, 3.4, null]}}, "fermi_level_above_the_conduction_band_bottom_eV": {"300 K": [-0.07, 0.0, 0.11, 0.47], "600 K": [-0.19, -0.07, 0.09, 0.46], "900 K": [-0.33, -0.15, 0.06, 0.44]}, "conductivity_mass_in_electron_masses": {"300 K": [0.67, 0.67, 0.71, 0.98], "600 K": [0.7, 0.71, 0.73, 1.0], "900 K": [0.74, 0.75, 0.77, 1.0]}, "seebeck_mass_in_electron_masses": {"300 K": [0.65, 0.65, 0.66, 0.69], "600 K": [0.66, 0.66, 0.67, 0.68], "900 K": [0.67, 0.67, 0.67, 0.68]}, "highest_power_factor_over_relaxation_time_1e10_W_per_m_K2_s": {"300 K": 3.3, "600 K": 8.9, "900 K": 15}, "doping_at_that_power_factor_per_cm3": {"300 K": 4e+19, "600 K": 1e+20, "900 K": 2e+20}, "seebeck_coefficient_at_that_power_factor_microvolt_per_K": {"300 K": -134, "600 K": -139, "900 K": -145}, "gap_of_these_bands_eV": 5.55}, "ground_state": {"method": "r²SCAN+rVV10", "program": "dft", "energy_above_hull_meV_per_atom": 20, "magnetic_order": "none"}, "notes_on_the_results": {"notes": ["The bands have a gap of 5.55 eV, against a gap of 5.55 eV without spin–orbit coupling.", "The sums count the calculated bands' states within 1.2 eV of the band edges, with BoltzTraP2's limit on the Fermi function's argument (fd._FD_XMAX) set to 60. For the second set, our script finds the mean squared velocity at each energy in bins of 0.005 meV, on up to eight randomly shifted k-meshes.", "BoltzTraP2 interpolated the bands from 657 k-points that symmetry leaves distinct, and misses further points near the edges by about 1 meV. The crystal's lattice planes lie up to 12.5 Å apart, so each k-point near a band edge was put on a line of 16 across the zone, at right angles to those planes. As a check, the sums were repeated with lines of half as many, and with a Fourier series that is smoother from one line to the next, each time with other random shifts. That changes the given tables of Seebeck coefficients and conductivities by 4% or less, with a coefficient's size taken as at least 86 μV/K and at most 500. Any that it changes by over 5%, or doesn't give, is null, as is an axis's coefficient wherever its conductivity is. So is any mass or power factor that rests on one, or itself changes by over 10%, or whose best doping isn't settled."]}, "run_times": {"this_property": ["r²SCAN single point (24 atoms, 50 k-points): 15 s on 4 vCPUs (AMD EPYC).", "r²SCAN single point (24 atoms, 192 k-points): 11 s on 16 vCPUs (AMD EPYC).", "r²SCAN single point with band energies (24 atoms, 50 k-points, bands at 75 k-points): 13 s on 16 vCPUs (AMD EPYC).", "r²SCAN single point with band energies (24 atoms, 50 k-points, bands at 5 k-points): 15 s on 4 vCPUs (AMD EPYC).", "r²SCAN+SOC single point with band energies, 3 runs (24 atoms, 50 k-points): from 13 s (bands at 5 k-points) to 47 s (bands at 77 k-points) on 16 vCPUs (AMD EPYC), summing to 98 s.", "r²SCAN+SOC single point with band energies, 3 runs (24 atoms, 50 k-points): from 69 s (bands at 186 k-points) to 3.4 min (bands at 185 k-points) on 16 vCPUs (Intel Xeon), summing to 7.5 min.", "BoltzTraP2, band interpolation and Boltzmann transport, 3 runs (24 atoms, 26 bands): from 51 s (333 irreducible k-points) to 64 s (657 irreducible k-points) on 4 vCPUs (AMD EPYC), summing to 3.0 min.", "Together these used 2.8 vCPU-hours."]}}